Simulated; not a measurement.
{"formula": "NaTlCuBr3", "space_group": "P2_1/m", "property": "effective masses", "method": {"name": "r²SCAN+rVV10 without spin–orbit coupling or phonons, as the bare bands' conductivity masses, averaged over each edge's carriers at 300 K", "program": "The DFT code and BoltzTraP2 26.3.1", "known_error": "We have no test on bands as narrow as its holes', whose masses depend strongly on the functional, and whose real carriers often hop as small polarons, while in our tests the electrons' masses of 12 semiconductors were 8% off HSE06's."}, "notes": ["A carrier's mass is the harmonic mean over directions.", "The distance to the next band is the least at one k-point, among the states within 0.1 eV of the edge.", "Spin–orbit coupling on its heavy atoms can change the masses markedly.", "Values are capped at 50 mₑ. A heavier mass is only rough, and the interpolation's noise can make it far too light.", "Coordinates of k are in the reciprocal axes of the conventional cell.", "The remaining notes are on the crystal's structure and ground state.", "r²SCAN binds monovalent Cu in halides too weakly against divalent Cu and the metal, by 0.3 to 0.5 eV for each Cu atom in our tests against measurement. So it makes the real CuCl, CuBr and CuI unstable, and halides with less Cu too stable.", "r²SCAN+rVV10 puts Cu's and Ag's filled d levels too high, so such a compound's gap is typically 1 to 2 eV too narrow, and can close.", "With spin–orbit coupling a gap in r²SCAN+rVV10 is usually too narrow, so it needn't be nearer the real one than the gap without."], "structure": {"cell": {"a": 9.098, "b": 4.113, "c": 9.268, "beta": 104.55}, "sites": [["Na", "2e", 0.1587, 0.25, 0.1399], ["Tl", "2e", 0.6952, 0.25, 0.2243], ["Cu", "2e", 0.5643, 0.25, 0.58], ["Br", "2e", 0.0506, 0.25, 0.8196], ["Br", "2e", 0.291, 0.25, 0.4694], ["Br", "2e", 0.6095, 0.25, 0.8547]], "relaxed_in": "r²SCAN+rVV10", "starting_structure": "a calculated one from the Alexandria database"}, "values": {"electron_mass_mₑ": 0.58, "electron_masses_by_direction_mₑ": {"along b": 0.42, "at 3° from the normal to the ab plane": 0.45, "at 3° from a": 1.7}, "electron_density_of_states_mass_mₑ": 0.65, "effective_density_of_conduction_states_at_300_K_per_cm3": 1.3e+19, "conduction_bottom_at": "zone-boundary point k = (0.5, 0, −0.5)", "distance_to_the_next_conduction_band_eV": 0.55, "hole_mass_mₑ": 6.5, "hole_masses_by_direction_mₑ": {"along b": 2.2, "along c": "over 50", "normal to the bc plane": "over 50"}, "hole_density_of_states_mass_mₑ": 9.7, "effective_density_of_valence_states_at_300_K_per_cm3": 7.6e+20, "valence_top_at": "zone-boundary point k = (0.5, 0, −0.5)", "distance_to_the_next_valence_band_eV": 0.1}, "ground_state": {"method": "r²SCAN+rVV10", "program": "dft", "energy_above_hull_meV_per_atom": 33, "magnetic_order": "none"}, "notes_on_the_results": {"notes": ["Holes, whose edge lies at the zone-boundary point k = (0.5, 0, −0.5): 2.24 mₑ along b, 93 along c and 2600 normal to the bc plane, with a harmonic mean of 6.54. Their density-of-states mass, with all bands and valleys, is 9.70 mₑ. At the edge's own wavevector, the next band lies 0.14 eV lower. Among the states within 0.1 eV of the edge, that vertical distance falls to about 0.10 eV."]}, "run_times": {"this_property": ["r²SCAN+rVV10 single point with band energies, 5 runs (12 atoms, 30 k-points): from 4 s (bands at 48 k-points) to 47 s (bands at 239 k-points) on 16 vCPUs, summing to 1.9 min.", "r²SCAN+rVV10 single point with band energies, 2 runs (12 atoms, 30 k-points): 9 s (bands at 1 k-point) and 27 s (bands at 22 k-points) on 4 vCPUs (Intel Xeon).", "BoltzTraP2, band interpolation and Boltzmann transport (12 atoms, 5 bands, 505 irreducible k-points): 18 s on 4 vCPUs (AMD EPYC).", "Together these used 33 vCPU-minutes."]}}